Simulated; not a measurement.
{"formula": "Mg4TeSe3", "space_group": "R3m", "property": "point defect", "of": {"defect": "Te on Se's site", "site": ["Se", "3a", 0, 0, 0.5547]}, "method": {"name": "r²SCAN+rVV10 supercell at one k-point, searched from several starting structures in PBEsol, corrected for its size, and set against HSE06's band edges", "program": "VASP 6.6.1, with our DFT code for the band edges and the permittivity, and pydefect 0.10.1 for the correction", "known_error": "This sort of defect wasn't checked systematically, but donors' levels deeper than 0.1 eV were 0.4 eV from measured ones on average, and anion vacancies' 0.6 eV; formation energies were 0.5 eV off for Schottky and Frenkel pairs, nearly all in halides, and a like calculation of neutral oxygen vacancies was 0.8 eV off."}, "notes": ["An electron that might trap itself beside it wasn't sought. Only the nearest neighbours are listed, so longer bonds may be left out. HSE06 often makes so wide a gap too narrow, by a few tenths of an eV or, in the widest, by over 2 eV, so levels may lie further from one edge or both than is given, and one just inside the true gap may be missed. The edges' error also passes into the formation energies of charged states, and of those with a shallow or localised carrier.", "The remaining notes are on the crystal's structure and ground state.", "The gap in r²SCAN+rVV10 is typically 20 to 30% too narrow, by our tests.", "With spin–orbit coupling a gap in r²SCAN+rVV10 is usually too narrow, so it needn't be nearer the real one than the gap without."], "caution": "Some of these results are doubtful; see the notes after them.", "values": {"host_band_gap_eV": 2.46, "stable_charges": [0], "transition_levels": [], "formation_energy_with_fermi_level_at_valence_band_top_eV": {"0": -0.04}, "formation_energy_with_fermi_level_in_mid_gap_eV": -0.04, "growth_for_these_energies": {"favours_the_defect": "most", "chemical_potentials_from_elements_at_0_K_eV": {"Te": -2.06, "Se": -2.95}, "in_equilibrium_with": ["the phases into which the crystal would decompose, in its place", "solid MgSe from the Materials Project", "solid MgTe from the Materials Project"]}}, "structure": {"cell": {"a": 4.278, "c": 42.023}, "sites": [["Mg", "3a", 0, 0, 0], ["Mg", "3a", 0, 0, 0.2403], ["Mg", "3a", 0, 0, 0.4936], ["Mg", "3a", 0, 0, 0.7467], ["Te", "3a", 0, 0, 0.3065], ["Se", "3a", 0, 0, 0.0611], ["Se", "3a", 0, 0, 0.5547], ["Se", "3a", 0, 0, 0.8078]], "relaxed_in": "r²SCAN+rVV10", "starting_structure": "a calculated one, made by putting other elements into a structure from the Materials Project or the Crystallography Open Database and relaxing it with the learned potential PET-OMat"}, "ground_state": {"method": "r²SCAN+rVV10", "program": "our DFT code", "energy_above_hull_meV_per_atom": 37, "magnetic_order": "none"}, "notes_on_the_results": {"notes": ["Charges from +2 to −2 were calculated, in a supercell of 56 atoms whose images lie 11.3 Å apart. There, at one mean-value k-point, away from Γ, VASP relaxed 18 defect structures with PBEsol, and then, with r²SCAN+rVV10, the best at each charge that the defect held. A relaxation stops, often at its first step in the second functional, once it is predicted to gain under 4 meV more in the first or 8 meV in the second, and that gain is counted. One that runs out of steps may have up to 50 meV left. The size correction (after Kumagai and Oba) uses a static permittivity of 6.9. Of three sites it is on the one that is lowest at a charge of 0, by 0.00 and 0.01 eV in PBEsol. Its other charges were started only there, and on another site its levels may differ.", "Aligned by the mean electrostatic potential, HSE06's valence-band top lies 0.28 eV below r²SCAN+rVV10's, and its conduction-band bottom 0.03 eV above r²SCAN+rVV10's, whose gap is 2.15 eV with the supercell's settings. These values leave out spin–orbit coupling, which narrows the ground state's gap by 0.27 eV. Unless it is said below, a deep level stays put while those edges move, so its depth changes by that edge's shift.", "The defect is neutral at every Fermi level, with no level in the gap.", "At a charge of 0, it has 4 Mg at 2.74 to 2.76 Å, where Se had 4 Mg at 2.57 to 2.60 Å.", "These energies put the crystal 37 meV per atom above its competing phases of other formulas, so it is taken as level with them, which narrows the chemical potentials' range or fixes them.", "With the Fermi level at the valence-band top, the formation energy is 6.12 eV at a charge of −2. By these runs that charge is never stable, and in a larger cell the defect may not keep it.", "When neutral it costs about nothing, so it mixes freely with the host."]}, "run_times": {"this_property": ["Our DFT code, r²SCAN single point, 2 runs (8 atoms): 5 s (49 k-points) and 6 s (196 k-points) on 4 vCPUs (AMD EPYC 9R45).", "Our DFT code, r²SCAN single point with band energies, 3 runs (8 atoms): from 6 s (49 k-points, bands at 8 k-points) to 15 s (49 k-points, bands at 41 k-points) on 4 vCPUs, summing to 30 s.", "Our DFT code, HSE06 single point with band energies (8 atoms, 49 k-points, bands at 1 k-point): 48 s on 16 vCPUs (Intel Xeon).", "Our DFT code, r²SCAN DFPT Γ-point phonons, permittivity and Born charges with their ground state (8 atoms, 100 k-points, further k-points of its own for the field's response): 5 s on one H100 GPU.", "pydefect, finite-size charge corrections, 14 runs: 2 to 3 s each on 4 vCPUs, summing to 35 s.", "Its runs, timed or not, include those on the perfect crystal, and any on an element, but not those behind its hull of competing phases."]}}